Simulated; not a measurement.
{"formula": "HfCoCu", "space_group": "Cmcm", "property": "electric field gradients and quadrupole couplings", "method": {"name": "r²SCAN", "program": "dft", "known_error": "In our tests on 74 crystals, 83 quadrupole couplings of various elements lay typically 10% from the measured ones, and within 25% four times in five, though small ones can be far off."}, "notes": ["The gradients are for atoms at rest. Vzz is the tensor's principal value of largest size. A coupling is the size of eQVzz/h, for the isotope's tabulated quadrupole moment Q (Stone, IAEA, INDC(NDS)-0833, 2021).", "Spin–orbit coupling is left out, which can move the gradients at and beside Hf. In our tests it moved some heavy elements' by next to nothing, and Bi's in Bi₂Se₃ by over half.", "The remaining notes are on the crystal's structure and ground state.", "r²SCAN puts the magnetic metals Cr, Fe and Co too low in energy beside many of their compounds, so one that has been made can seem unstable, most of all where that element is among its competing phases."], "caution": "Some of these results are doubtful; see the notes after them.", "values": {"sites": {"Hf": {"Vzz_1e21_V_per_m2": 11.0, "asymmetry": 0.07, "isotope": "177Hf", "quadrupole_coupling_size_MHz": 898, "highest_NQR_line_MHz": 192}, "Co": {"Vzz_1e21_V_per_m2": -1.15, "asymmetry": 0.65, "isotope": "59Co", "quadrupole_coupling_size_MHz": 11.7, "highest_NQR_line_MHz": 2.39}, "Cu": {"Vzz_1e21_V_per_m2": 4.69, "asymmetry": 0.09, "Vzz_axis": "at 60° to its shortest bond (to Cu)", "isotope": "63Cu", "quadrupole_coupling_size_MHz": 24.9, "highest_NQR_line_MHz": 12.5}}}, "structure": {"cell": {"a": 3.932, "b": 8.767, "c": 4.923}, "sites": [["Hf", "4c", 0, 0.2944, 0.25], ["Co", "4c", 0, 0.5968, 0.25], ["Cu", "4a", 0, 0, 0]], "relaxed_in": "r²SCAN", "starting_structure": "a calculated one from the Alexandria database"}, "ground_state": {"method": "r²SCAN", "program": "dft", "energy_above_hull_meV_per_atom": 105, "magnetic_order": "none"}, "notes_on_the_results": {"notes": ["Among the atoms of Cu, Vzz lies along 2 different directions.", "By Löwdin's projections, Cu's d orbitals hold 9.68 electrons, and dxy + dx²−y² − (dxz + dyz)/2 − dz² is −0.03, with z along the axis of Vzz. These counts move charge from anions to cations, so they compare only between sites with like neighbours, and to about 0.03 electron. A positive imbalance makes Vzz more positive, but uneven p orbitals, which aren't counted, often outweigh it.", "At Hf and Co, a coarser mesh of k-points may change the gradient by up to a quarter, or by 0.04 × 10²¹ V/m² where it is small."]}, "run_times": {"this_property": ["r²SCAN single point with electric field gradients, 2 runs (6 atoms): 15 s (2,376 k-points) and 29 s (5,376 k-points) on 16 vCPUs (AMD EPYC).", "r²SCAN single point (6 atoms, 1,120 k-points): 78 s on 4 vCPUs (Intel Xeon).", "Together these used 17 vCPU-minutes."]}}